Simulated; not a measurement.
{"formula": "EuMgRuH6", "space_group": "F-43m", "property": "effective masses", "method": {"name": "r²SCAN without spin–orbit coupling or phonons, as the bare bands' conductivity masses, averaged over each edge's carriers at 300 K", "program": "The DFT code and BoltzTraP2 26.3.1", "known_error": "We have no test on magnets or on bands as narrow as its holes', whose masses depend strongly on the functional, and whose real carriers often hop as small polarons."}, "notes": ["The distance to the next band is the least at one k-point, among the states within 0.1 eV of the edge.", "A density-of-states mass is that of one band with both spins which would hold as many carriers.", "Spin–orbit coupling on its heavy atoms can change the masses markedly.", "The moments are held in their order, which a real crystal may have lost at 300 K. Another order, even of nearly the same energy, can halve or double a heavy mass.", "Values are capped at 50 mₑ. A heavier mass is only rough, and the interpolation's noise can make it far too light.", "r²SCAN puts europium's filled 4f states too high, so the holes here may be theirs where a real crystal's aren't.", "The remaining notes are on the crystal's structure and ground state.", "r²SCAN can make the volume of a compound of divalent Eu 5% too small.", "r²SCAN puts europium's filled 4f states too high, so the real gap may be much wider than r²SCAN's.", "r²SCAN can choose the wrong magnetic order, or give one to a crystal that really has none."], "caution": "Some of these results are doubtful; see the notes after them.", "structure": {"cell": {"a": 7.071}, "sites": [["Eu", "4a", 0, 0, 0], ["Mg", "4b", 0.5, 0.5, 0.5], ["Ru", "4c", 0.25, 0.25, 0.25], ["H", "24g", 0.0093, 0.25, 0.25]], "relaxed_in": "r²SCAN", "starting_structure": "a calculated one, made by putting other elements into a structure from the Materials Project or the Crystallography Open Database and relaxing it with the learned potential PET-OMat"}, "values": {"electron_mass_mₑ": 0.71, "electron_density_of_states_mass_mₑ": 0.91, "effective_density_of_conduction_states_at_300_K_per_cm3": 2.2e+19, "conduction_bottom_at": "X", "distance_to_the_next_conduction_band_of_its_spin_eV": 1.89, "distance_to_the_conduction_bottom_of_the_other_spin_eV": 0.09, "hole_mass_mₑ": "over 50", "hole_density_of_states_mass_mₑ": "over 50", "valence_top_at": "L", "distance_to_the_next_valence_band_of_its_spin_eV": 0.0, "distance_to_the_valence_top_of_the_other_spin_eV": 2.76}, "ground_state": {"method": "r²SCAN", "program": "dft", "energy_above_hull_meV_per_atom": 39, "magnetic_order": "ferromagnetic"}, "notes_on_the_results": {"notes": ["Holes, whose edge lies at L: 55 mₑ in all directions. Their density-of-states mass, that of one band with both spins which would hold as many carriers as all their valleys do, is 53 mₑ. At the edge's own wavevector, the next band of its spin lies 0.04 eV lower. Among the states within 0.1 eV of the edge, that vertical distance falls to zero. The other spin's edge lies about 2.76 eV lower.", "The gap of these bands, 0.13 eV, is well under HSE06's, 1.59, so their edges may be other states than the real ones, or have other shapes."]}, "run_times": {"this_property": ["r²SCAN single point with band energies, 4 runs (9 atoms, 8×8×8 k-mesh, spin-polarised): from 10 s (bands at 51 k-points) to 25 s (bands at 87 k-points) on 4 vCPUs, summing to 73 s.", "r²SCAN single point with band energies, 2 runs (9 atoms, 8×8×8 k-mesh, bands at 320 k-points, spin-polarised): 14 to 18 s each on 16 vCPUs (Intel Xeon).", "BoltzTraP2, band interpolation and Boltzmann transport (9 atoms, 9 bands, 133 irreducible k-points): 15 s on 4 vCPUs (AMD EPYC).", "Together these used 14 vCPU-minutes."]}}